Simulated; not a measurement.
{"formula": "Li2FeV(PO4)2", "space_group": "P2_1/m", "property": "Bader charges", "method": {"name": "r²SCAN+U (U = 2.5 eV on Fe and 1 eV on V), with Bader's analysis of the density", "program": "our DFT code", "known_error": "In our tests on over 100 crystals, our DFT code's and VASP's mean charges of an element differed by 0.01 e in the median, and by about 0.3 e at most, in perchlorates, where our DFT code's match a calculation with all the electrons."}, "notes": ["A Bader charge is not an oxidation state: in a salt it's usually smaller, and in an alloy it also counts how the atoms share the space.", "Our own script averages the atoms' charges, and gives any maximum of the density on a bond between two like atoms of a non-metal or metalloid to those atoms.", "The remaining notes are on the crystal's structure and ground state.", "In our tests on oxides, the gap in r²SCAN with a U missed measured ones by 0.5 eV on average, and was about as often too wide as too narrow.", "r²SCAN+U can choose the wrong magnetic order, or give one to a crystal that really has none."], "values": {"mean_charges_e": {"Li": 0.91, "Fe": 1.53, "V": 1.58, "P": 3.86, "O": -1.58}, "mean_basin_volumes_Å3": {"Li": 3.1, "Fe": 10.1, "V": 10.7, "P": 2.8, "O": 14.2}}, "structure": {"cell": {"a": 4.694, "b": 6.011, "c": 10.332, "beta": 90.22}, "sites": [["Li", "2a", 0, 0, 0], ["Li", "2d", 0.5, 0, 0.5], ["Fe", "2e", 0.0303, 0.25, 0.2779], ["V", "2e", 0.4826, 0.25, 0.7762], ["P", "2e", 0.5909, 0.25, 0.0916], ["P", "2e", 0.9181, 0.25, 0.592], ["O", "2e", 0.2425, 0.25, 0.5943], ["O", "2e", 0.2665, 0.25, 0.0958], ["O", "2e", 0.7117, 0.25, 0.953], ["O", "2e", 0.7919, 0.25, 0.4545], ["O", "4f", 0.2159, 0.5464, 0.3365], ["O", "4f", 0.2726, 0.5461, 0.8387]], "relaxed_in": "r²SCAN+U (U = 2.5 eV on Fe and 1 eV on V)", "starting_structure": "a calculated one from the Materials Project"}, "ground_state": {"method": "r²SCAN+U", "program": "our DFT code", "energy_above_hull_meV_per_atom": 7, "magnetic_order": "antiferromagnetic"}, "run_times": {"this_property": ["Our DFT code, r²SCAN+U single point with Bader charges (28 atoms, 120 k-points, spin-polarised): 1.7 min on 16 vCPUs (Intel Xeon)."]}}